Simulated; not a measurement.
{"formula": "CaAl4", "space_group": "I4/mmm", "property": "electric field gradients and quadrupole couplings", "method": {"name": "r²SCAN", "program": "dft", "known_error": "In our tests on 74 crystals, 83 quadrupole couplings of various elements lay typically 10% from the measured ones, and within 25% four times in five, though small ones can be far off."}, "notes": ["The gradients are for atoms at rest. Vzz is the tensor's principal value of largest size. A coupling is the size of eQVzz/h, for the isotope's tabulated quadrupole moment Q (Stone, IAEA, INDC(NDS)-0833, 2021). A site's number counts its element's sites in the structure's order."], "caution": "Some of these results are doubtful; see the notes after them.", "values": {"sites": {"Ca": {"Vzz_1e21_V_per_m2": 0.8, "asymmetry": 0.0, "isotope": "43Ca", "quadrupole_coupling_size_MHz": 0.79, "highest_NQR_line_MHz": 0.169}, "Al1": {"Vzz_1e21_V_per_m2": -1.43, "asymmetry": 0.0, "Vzz_axis": "along c", "isotope": "27Al", "quadrupole_coupling_size_MHz": 5.08, "highest_NQR_line_MHz": 1.52}, "Al2": {"Vzz_1e21_V_per_m2": -0.82, "asymmetry": 0.0, "Vzz_axis": "along c (towards a neighbouring Al)", "isotope": "27Al", "quadrupole_coupling_size_MHz": 2.9, "highest_NQR_line_MHz": 0.87}}}, "structure": {"cell": {"a": 4.342, "c": 11.162}, "sites": [["Ca", "2a", 0, 0, 0], ["Al", "4d", 0, 0.5, 0.25], ["Al", "4e", 0, 0, 0.386]], "relaxed_in": "r²SCAN", "starting_structure": "a calculated one from the Materials Project"}, "ground_state": {"method": "r²SCAN", "program": "dft", "energy_above_hull_meV_per_atom": 1, "magnetic_order": "none"}, "notes_on_the_results": {"notes": ["By Löwdin's projections, Al1's p orbital along the axis of Vzz holds 0.82 electrons, and the two across it 0.67 each on average; Al2's p orbital along the axis of Vzz holds 0.81 electrons, and the two across it 0.81 each on average. These counts move charge from anions to cations, so they compare only between sites with like neighbours, and to about 0.03 electron. So small an imbalance says little about the gradient.", "At Ca, a coarser mesh of k-points may change the gradient by up to a quarter, or by 0.04 × 10²¹ V/m² where it is small."]}, "run_times": {"this_property": ["r²SCAN single point with electric field gradients, 2 runs (5 atoms): 9 s (1,944 k-points) and 15 s (4,000 k-points) on 4 vCPUs (Intel Xeon).", "r²SCAN single point (5 atoms, 864 k-points): 7 s on 4 vCPUs (Intel Xeon).", "Together these used 2.1 vCPU-minutes."]}}